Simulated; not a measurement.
{"formula": "CsNbN2", "space_group": "Fd-3m", "property": "surface energy and band edges", "of": {"face": "(1 1 1)", "termination": "half a plane of N, with Cs at 0.64 Å beneath it as cut"}, "method": {"name": "r²SCAN on a slab", "program": "dft"}, "notes": ["The cut leaves half of one plane on each side, and a face that ends in a whole plane can have very different values.", "The cut breaks 26.3 Cs–N (3.69 Å) and 2.9 Nb–N (1.93 Å) bonds per nm², for the two new faces together.", "The slab is bare and stoichiometric. A learned potential (PET-OMat) chose its cut and starting positions, from which r²SCAN relaxed it, with its middle held.", "The remaining notes are on the crystal's structure and ground state.", "A real form can lie above another if it is made at high pressure or temperature. DFT can also misrank two forms, as r²SCAN puts rutile above anatase, and hcp Co above bcc.", "The gap in r²SCAN is typically 20 to 30% too narrow, by our tests."], "caution": "Some of these results are doubtful; see the notes after them.", "values": {"surface_energy_J_per_m2": null, "ionisation_energy_eV": null, "electron_affinity_eV": null}, "structure": {"origin_choice": 2, "cell": {"a": 8.894}, "sites": [["Cs", "8a", 0.125, 0.125, 0.125], ["Nb", "8b", 0.375, 0.375, 0.375], ["N", "16d", 0.5, 0.5, 0.5]], "relaxed_in": "r²SCAN", "starting_structure": "a calculated one from the Materials Project", "slab": {"atoms": 64, "thickness_A": 20.5, "surface_cell": {"a": 6.29, "b": 10.89, "gamma": 90.0}}}, "ground_state": {"method": "r²SCAN", "program": "dft", "energy_above_hull_meV_per_atom": 9, "magnetic_order": "none"}, "notes_on_the_results": {"notes": ["More than 3.5 Å below the face, neighbouring atoms move 0.5 Å against each other as the slab relaxes, so it may no longer be a piece of this crystal. So its figures are unreliable, and none is given as a value.", "The remaining notes are on the crystal's structure and ground state.", "The crystal lies 9 meV per atom above another structure of this formula, one from the Materials Project in space group Pbca."], "on_the_method": {"known_error": "None applies, since it gives no value."}}, "run_times": {"this_property": ["The learned potential PET-OMat, first guess at the structure, which DFT may not use (8 atoms): 10 s on 4 vCPUs (AMD EPYC).", "The learned potential PET-OMat, screening and relaxations of candidate slabs, 3 runs (at most 128 atoms): from 1.7 min (1 face) to 7.5 min (8 faces) on 16 vCPUs, summing to 11 min.", "r²SCAN single point, 4 runs: from 14 s (8 atoms, 80 k-points) to 64 s (32 atoms, 16 k-points, cell with vacuum) on 4 vCPUs (Intel Xeon), summing to 2.8 min.", "r²SCAN single point, 5 runs (cell with vacuum): from 29 s (40 atoms, 16 k-points) to 47 s (32 atoms, 81 k-points) on 16 vCPUs (Intel Xeon), summing to 3.4 min.", "r²SCAN single point, 5 runs: from 4 s (8 atoms, 96 k-points) to 88 s (48 atoms, 15 k-points, cell with vacuum) on 4 vCPUs (Intel Xeon), summing to 2.6 min.", "r²SCAN relaxation in a fixed cell (48 atoms, 6 k-points, cell with vacuum, 9 steps): 79 s on 4 vCPUs (Intel Xeon 6975P-C).", "r²SCAN relaxation in a fixed cell, 5 runs (cell with vacuum): from 14 s (24 atoms, 9 k-points, 7 steps) to 2.1 min (64 atoms, 12 k-points, 11 steps) on 16 vCPUs (Intel Xeon), summing to 4.8 min.", "r²SCAN single point with band energies, 3 runs (cell with vacuum): from 64 s (40 atoms, 16 k-points, bands at 16 k-points) to 95 s (64 atoms, 15 k-points, bands at 14 k-points) on 16 vCPUs (Intel Xeon), summing to 4.0 min.", "r²SCAN single point with band energies (8 atoms, 4×4×4 k-mesh, bands at 1 k-point): 7 s on 4 vCPUs (Intel Xeon).", "HSE06 single point (8 atoms, 4×4×4 k-mesh): 7 s on 16 vCPUs (AMD EPYC).", "HSE06 single point (32 atoms, 6 k-points, cell with vacuum): 3.0 min on 16 vCPUs (Intel Xeon).", "Together these used 7.6 vCPU-hours.", "These runs were for 4 cuts of its faces together."]}}